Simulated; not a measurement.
{"formula": "Y7Ir2Bi2", "space_group": "Imm2", "property": "Bader charges", "method": {"name": "r²SCAN, with Bader's analysis of the density", "program": "our DFT code", "known_error": "In our tests on over 100 crystals, our DFT code's and VASP's mean charges of an element differed by 0.01 e in the median, and by about 0.3 e at most, in perchlorates, where our DFT code's match a calculation with all the electrons."}, "notes": ["Sites are numbered by element in the order of the structure's list, and are given only where an element's atoms differ by 0.05 e or more.", "A Bader charge is not an oxidation state: in a salt it's usually smaller, and in an alloy it also counts how the atoms share the space.", "Our own script averages the atoms' charges, and gives any maximum of the density on a bond between two like atoms of a non-metal or metalloid to those atoms.", "Electrons between the atoms, as in an electride, count as an atom's unless the density has a maximum there.", "The values leave out spin–orbit coupling.", "The remaining notes are on the crystal's structure and ground state.", "r²SCAN can give a metal moments that are too large, or that the real one lacks, and can choose the wrong order."], "values": {"mean_charges_e": {"Y": 1.45, "Ir": -3.14, "Bi": -1.93}, "charges_of_unlike_sites_e": {"Y1": 1.32, "Y2": 1.56, "Y3": 1.37, "Y4": 1.48, "Bi1": -1.85, "Bi2": -2.0}, "mean_basin_volumes_Å3": {"Y": 19.1, "Ir": 41.8, "Bi": 43.6}}, "structure": {"cell": {"a": 4.036, "b": 15.979, "c": 9.439}, "sites": [["Y", "2a", 0, 0, 0], ["Y", "4d", 0, 0.1286, 0.411], ["Y", "4d", 0, 0.3125, 0.6212], ["Y", "4d", 0, 0.3532, 0.2611], ["Ir", "4d", 0, 0.2416, 0.9248], ["Bi", "2a", 0, 0, 0.6652], ["Bi", "2b", 0, 0.5, 0.7543]], "relaxed_in": "r²SCAN", "starting_structure": "a calculated one from the Alexandria database"}, "ground_state": {"method": "r²SCAN", "program": "our DFT code", "energy_above_hull_meV_per_atom": 78, "magnetic_order": "ferromagnetic"}, "run_times": {"this_property": ["Our DFT code, r²SCAN single point with Bader charges (11 atoms, 576 k-points, spin-polarised): 1.8 min on 16 vCPUs (AMD EPYC)."]}}